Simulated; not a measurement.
{"formula": "YBO2Te", "space_group": "Cmc2_1", "property": "surface energy and band edges", "of": {"face": "(1 2 0)", "termination": "Te (out of YTe), with O at 1.02 Å, B at 1.11 Å, Y (out of YTe) at 1.42 Å and O at 1.85 Å beneath it as cut"}, "method": {"name": "r²SCAN on a slab, with HSE06 for the band edges that are marked so", "program": "dft", "known_error": "In our tests on ten faces, ionisation energies were on average 0.4 eV off in HSE06 and 0.8 in r²SCAN, and up to 1.1 and 1.7 too low (MgO), and seven faces' affinities 0.3 and 0.4 eV off on average, and up to 0.9 and 1.2; the surface energy is untested."}, "notes": ["The cut parts groups that share a corner in the crystal, and leaves the bridging O on only one of them. Such a face may bond again in a way that wasn't found, and lie much lower.", "The cut isn't flat, but goes round some atoms.", "The cut breaks 4.6 Y–Te (3.05 Å) and 2.3 B–O (1.38 Å) bonds per nm², for the two new faces together.", "The slab is bare and stoichiometric. A learned potential (PET-OMat) chose its cut and starting positions, from which r²SCAN relaxed it, with its middle held. A reconstruction may have been missed.", "The values leave out spin–orbit coupling.", "The remaining notes are on the crystal's structure and ground state.", "The gap in r²SCAN is typically 20 to 30% too narrow, by our tests."], "caution": "Some of these results are doubtful; see the notes after them.", "structure": {"cell": {"a": 6.101, "b": 16.483, "c": 4.229}, "sites": [["Y", "4a", 0, 0.1783, 0], ["B", "4a", 0, 0.0403, 0.4151], ["O", "4a", 0, 0.0308, 0.0871], ["O", "4a", 0, 0.1164, 0.5153], ["Te", "4a", 0, 0.3227, 0.5057]], "relaxed_in": "r²SCAN", "starting_structure": "a guess, made by putting other elements into another crystal's structure, and relaxing or resizing it with learned potentials", "slab": {"atoms": 80, "thickness_A": 19.6, "surface_cell": {"a": 4.23, "b": 20.51, "gamma": 90.0}}}, "values": {"surface_energy_J_per_m2": 0.75, "ionisation_energy_eV": 5.35, "electron_affinity_eV": 3.69, "ionisation_energy_hse06_eV": 5.57, "electron_affinity_hse06_eV": 3.5, "gap_at_face_eV": 1.66, "tensile_surface_stress_averaged_over_directions_N_per_m": 0.4, "outer_atoms_move_out_from_slab_middle_A": {"Te": -0.06}}, "ground_state": {"method": "r²SCAN", "program": "dft", "energy_above_hull_meV_per_atom": 0, "magnetic_order": "none"}, "notes_on_the_results": {"notes": ["Another cut of this face, which the learned potential puts about as low or lower, wasn't calculated to the end or failed a check."]}, "run_times": {"this_property": ["The learned potential PET-OMat, first guess at the structure, which DFT may not use (10 atoms): 10 s on 4 vCPUs (AMD EPYC).", "The learned potential PET-OMat, screening and relaxations of candidate slabs, 3 runs (at most 128 atoms): from 47 s to 4.9 min (both of those: 1 face) on 16 vCPUs, summing to 10 min.", "r²SCAN relaxation in a fixed cell, 7 runs (cell with vacuum): from 14 s (40 atoms, 4 k-points, 6 steps) to 2.7 min (50 atoms, 4 k-points, 31 steps) on 16 vCPUs, summing to 6.0 min.", "r²SCAN single point, 7 runs (cell with vacuum): from 12 s (40 atoms, 15 k-points) to 31 s (50 atoms, 5 k-points) on 16 vCPUs, summing to 2.4 min.", "r²SCAN single point, 6 runs: from 13 s (10 atoms, 75 k-points) to 44 s (50 atoms, 3 k-points, cell with vacuum) on 4 vCPUs (Intel Xeon), summing to 2.5 min.", "r²SCAN single point with band energies, 3 runs (cell with vacuum): from 69 s (80 atoms, 5 k-points, bands at 15 k-points) to 89 s (60 atoms, 10 k-points, bands at 21 k-points) on 16 vCPUs, summing to 3.9 min.", "r²SCAN single point with band energies, 2 runs (10 atoms, bands at 1 k-point): 7 s (32 k-points) and 15 s (48 k-points) on 4 vCPUs (Intel Xeon).", "HSE06 single point with band energies (10 atoms, 48 k-points, bands at 1 k-point): 9 s on 16 vCPUs (AMD EPYC).", "HSE06 single point, 3 runs (cell with vacuum): from 48 s (30 atoms, 6 k-points) to 65 s (40 atoms, 3 k-points) on 16 vCPUs, summing to 2.7 min.", "Together these used 6.9 vCPU-hours.", "These runs were for 4 cuts of its faces together."]}}